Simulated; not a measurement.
{"formula": "Ti4GeC2P", "space_group": "P-6m2", "property": "relaxed structure and formation energy", "method": {"name": "r²SCAN", "program": "dft", "known_error": "On alloys and other crystals with few anions or none in our tests, it missed measured formation enthalpies by 0.05 eV per atom and volumes by 1.5% on average. Its competing phases and elements may have used any of our builds. Put on one zero, their energies agreed within 0.13 meV per atom in nine of ten, but about one magnetic run in fifty ended in another state."}, "notes": ["A learned potential took the relaxation's first steps, and DFT finished it. No distortion of lower symmetry was looked for, except any that an order of spins or orbitals brings, so the crystal may be unstable against one.", "The hull is built from a list of measured and predicted phases of these elements, in the same method. Most of those were relaxed by a learned potential and then loosely by DFT, which in a few left the potential's cell as it was.", "In our tests the cohesive energies of 22 transition metals missed by 0.4 eV per atom on average, and a compound carries its elements' errors in proportion.", "The states at the Fermi level are averaged over about 0.1 eV.", "A label such as Ti1 counts that element's sites, in the structure's order.", "Our list of phases has no other structure of this formula, so none was compared."], "structure": {"cell": {"a": 3.139, "c": 12.157}, "sites": [["Ti", "2g", 0, 0, 0.359], ["Ti", "2h", "1/3", "2/3", 0.1695], ["Ge", "1a", 0, 0, 0], ["C", "2i", "2/3", "1/3", 0.2619], ["P", "1d", "1/3", "2/3", 0.5]], "relaxed_in": "r²SCAN", "before_relaxation": {"source": "a calculated one from the Open Quantum Materials Database", "space_group": "P-6m2", "cell": {"a": 3.137, "c": 12.204}, "sites": [["Ti", "2g", 0, 0, 0.359], ["Ti", "2h", "1/3", "2/3", 0.1696], ["Ge", "1a", 0, 0, 0], ["C", "2i", "2/3", "1/3", 0.2619], ["P", "1d", "1/3", "2/3", 0.5]]}}, "values": {"formation_energy_eV_per_atom": -1.01, "energy_above_hull_meV_per_atom": 32, "cohesive_energy_eV_per_atom": 6.16, "band_gap_eV": 0.0, "states_at_fermi_level_per_eV_per_atom": 0.35, "unenhanced_sommerfeld_coefficient_mJ_per_K2_per_mol_of_atoms": 0.82, "density_g_per_cm3": 5.11, "volume_Å3_per_atom": 12.97, "magnetic_order": "none", "dimensions_of_bonding": 3, "is_polar": false, "nearest_neighbours_Å": {"Ti–C": 2.13, "Ti–P": 2.49, "Ti–Ge": 2.74}, "neighbours": {"Ti1": "3 C at 2.16 Å, 3 P at 2.49 Å and 10 Ti (3 at 2.93, 6 at 3.14 and 1 at 3.43 Å) [TiC₃P₃ octahedron, angles 78 to 94°]", "Ti2": "3 C at 2.13 Å, 3 Ge at 2.74 Å and 9 Ti (3 at 2.93 and 6 at 3.14 Å)", "Ge": "6 Ti at 2.74 Å and 6 Ge at 3.14 Å [anticuboctahedron]", "C": "6 Ti (3 at 2.13 and 3 at 2.16 Å)", "P": "6 Ti at 2.49 Å"}, "lowest_mixture_of_other_formulas": [{"formula": "Ti3GeC2", "space_group": "P6_3/mmc", "share_of_atoms": 0.75, "formation_energy_eV_per_atom": -0.951, "structure_is_from": "the Materials Project"}, {"formula": "TiP", "space_group": "P6_3/mmc", "share_of_atoms": 0.25, "formation_energy_eV_per_atom": -1.314, "structure_is_from": "the Materials Project"}], "energy_above_that_mixture_meV_per_atom": 32}, "notes_on_the_results": {"notes": ["Through its 3 C and 3 P, Ti1 shares a face with 1 Ti, edges with 9 Ti, and corners with 9 Ti (Ti–C/P–Ti 137 to 179°). Through its 3 C, Ti2 shares edges with 3 Ti, and corners with 9 Ti (Ti–C–Ti 95 to 179°). That count leaves out Ge.", "The formation energy is relative to ω-Ti (lower in r²SCAN than its usual form), diamond Ge, graphite and black P (measured enthalpies usually start from red P or else from white P, which lies higher).", "No lower state came from starting with parallel spins."]}, "run_times": {"relaxation_and_ground_state": ["The learned potential PET-MAD, first guess at the structure, which DFT may not use (8 atoms): 8 s on 4 vCPUs (AMD EPYC).", "r²SCAN single point, 5 runs (8 atoms): from 9 s (363 k-points, light settings) to 21 s (1,024 k-points) on 4 vCPUs (Intel Xeon), summing to 76 s.", "r²SCAN relaxation (8 atoms, 432 k-points, 6 steps): 21 s on 4 vCPUs (Intel Xeon).", "r²SCAN single point with band energies (8 atoms, 588 k-points, bands at 204 k-points): 34 s on 4 vCPUs (Intel Xeon).", "Together these used 9.3 vCPU-minutes."]}}